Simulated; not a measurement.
{"step": "Al(C2H5)2(Cp)* → Al(C2H5)2* + (Cp)*", "abbreviations": {"Cp": "cyclopentadienyl, C5H5"}, "face": "θ-CuAl₂(001)", "about": "Part of a network of reactions for the thermal atomic layer deposition of CuAl2 on itself. The slab was cut from the crystal at rev-vdW-DF2's lattice (a = 6.044, c = 4.870 Å), and is 7.1 Å thick, with its lowest 55% of atoms held and Al outermost. In rev-vdW-DF2 it had the lowest surface energy of 29 endings of 9 low-index faces that aren't polar, each in its smallest cell, at chemical potentials midway between those of the film's equilibria with its two neighbouring solids. In rev-vdW-DF2's tests of this slab with Cl, CO and an adatom, a finer k-mesh than the energies' moved an energy of adsorption by up to 0.07 eV (5.8%), a wider cell (where the site was the same) by 0.02 eV (1.8%), and more held layers by 0.10 eV (8.0%), where the percentages are of those energies' mean size. The film is taken to be this form of the crystal, though it may grow in another, or be amorphous.", "method": "Plane-wave PAW DFT in our DFT code. rev-vdW-DF2 made the structures and vibrations, from starts that learned potentials proposed, and r²SCAN+rVV10, optB88-vdW and RPBE are single points on those structures. optB88-vdW is close kin to rev-vdW-DF2, so their agreement shows little, and RPBE has no dispersion, so it binds large fragments too weakly. A star marks what is adsorbed. Each fragment is alone in its cell on a clean face, where a film that grows is crowded and rough. Energies are electronic, with no zero-point energy unless they say so. The slab is Al80Cu30, with its lowest 60 atoms held, in a cell of 1.83 nm² by 27.5 Å, with a dipole correction. Its k-mesh is 2×2 shifted for structures and 3×3 for energies, which are extrapolated from a Gaussian smearing of 0.2 eV. Each energy had a search for lower electronic states. rev-vdW-DF2's also tested for a magnet, and the other methods have spin only where it found one. Wavenumbers are with the slab held still, so by the reduced mass the stretch of a bond to one of its atoms is too low, by up to about half where that atom is much the lighter. Reactants and products are each at their lowest found, and apart, from runs that aren't among those timed here. Free molecules and solids were relaxed in rev-vdW-DF2 too, in cells and meshes of their own, and each method has one cutoff for them and the slab. Atoms count as bonded within 1.22 times the sum of their covalent radii plus 0.1 Å, and hollows of different stacking aren't told apart.", "search": "The learned potential PET-MAD began 32 scans, and refined the lowest, which it also tried at 24 other places. Another learned potential climbed from 32 copies of the lowest tops. DFT tried 3 of the lowest paths, and a lower one may exist. Moves between sites and conformers are taken to be faster than the step. One calculator jumped between all these structures, which is the likely cause of any warning on its trajectory's energy.", "known_errors": ["Against 15 barriers of small molecules on Ru, Rh, Ir and NiAl, derived from measurements (three are those of functionals that match molecular beams, one of them RPBE), the mean absolute error was 0.41 eV (46% of the mean size) in rev-vdW-DF2, 0.50 (55%) in r²SCAN+rVV10, 0.35 (39%) in optB88-vdW and 0.16 (18%) in RPBE. On average rev-vdW-DF2 put the 7 from the gas 0.56 eV (77%) too low, the 5 splittings on the surface 0.29 eV (31%) too low and the 3 recombinations 0.28 eV (22%) too high. In rev-vdW-DF2, 29 differences between them of over 0.2 eV (0.87 on average) were 58% off, and 86% had the right sign. So rev-vdW-DF2 missed our pass mark (0.2 eV and 25%, with differences under 50% off and 85% right in sign). RPBE met it. Trends between faces are barely tested. No measured case had a halogen, a precursor or a large ligand, or was on Mo or a silicide.", "In all 26 whole reactions that were checked against tabulated enthalpies (of metal halides, carbonyls and RuO₄), all four methods put the way from the gaseous precursor to the film too far uphill, by a mean 1.6 to 1.9 eV a molecule (47% to 57% of the mean size). Their spread doesn't show this error, and how it's shared among the steps is unknown.", "A random 162 steps were searched again on PET-MAD alone, about three times as hard and from another seed. In rev-vdW-DF2 its top was over 0.1 eV lower (about 14% of a typical barrier) in 24, and that much higher in 11. Only 10 of the lower ones were converged saddles that lead to the products, and those were at most 0.5 eV lower.", "As a test of the program alone, VASP made r²SCAN+rVV10 single points on the same structures for 1099 steps of smaller fragments without spin. Its barriers differed from our DFT code's by a mean 0.004 eV (0.6% of their mean size), and by at most 0.03."], "outcome": "The top is a saddle that was converged on DFT's forces, with a negative curvature along its mode. DFT relaxations from its two sides gave the structures before and after it. Those could stop at 0.05 eV/Å, so either may be a shelf and no true minimum.", "top_above_the_reactants_eV": {"rev-vdW-DF2": 0.25, "r²SCAN+rVV10": 0.3, "optB88-vdW": 0.18, "RPBE": 0.12, "range": "0.18 eV, 85% of their mean size (0.12 eV without RPBE)"}, "top_above_the_free_molecule_eV": {"rev-vdW-DF2": -0.91, "r²SCAN+rVV10": -1.04, "optB88-vdW": -0.97, "RPBE": 0.67, "range": "1.71 eV, 191% of their mean size (0.13 eV without RPBE)", "signs": "differ, but only by RPBE's"}, "reaction_energy_eV": {"rev-vdW-DF2": -0.31, "r²SCAN+rVV10": -0.22, "optB88-vdW": -0.31, "RPBE": -0.74, "range": "0.52 eV, 132% of their mean size (0.09 eV without RPBE)", "signs": "agree"}, "rates": {"about": "By transition-state theory, at kT/h over the highest in free energy of the top and the two sides, with no tunnelling, diffusion or count of equivalent paths. Where two fragments meet, a constant is per site, and is to be multiplied by both coverages. The adsorbate's atoms vibrate harmonically on a rigid slab, with imaginary modes and those under 50 cm⁻¹ raised to that, which understates the entropy of what is loosely bound.", "°C": [200, 300, 400], "forward": {"rev-vdW-DF2_zero_point_change_to_the_top_eV": -0.02, "rev-vdW-DF2_prefactor_over_the_top_at_300_°C_per_s": "1.4e+13", "log10_rate_constant_per_s": {"rev-vdW-DF2": [10.7, 11.1, 11.5], "r²SCAN+rVV10": [10.1, 10.7, 11.1], "optB88-vdW": [11.4, 11.8, 12.0], "RPBE": [12.1, 12.3, 12.4], "range": [2.0, 1.6, 1.3], "range_without_RPBE": [1.3, 1.1, 0.9]}}, "backward": {"rev-vdW-DF2_zero_point_change_to_the_top_eV": -0.03, "rev-vdW-DF2_prefactor_over_the_top_at_300_°C_per_s": "9.2e+10", "log10_rate_constant_per_s": {"rev-vdW-DF2": [5.4, 6.3, 7.0], "r²SCAN+rVV10": [5.8, 6.7, 7.3], "optB88-vdW": [6.2, 7.0, 7.6], "RPBE": [2.3, 3.7, 4.8], "range": [3.9, 3.3, 2.8], "range_without_RPBE": [0.8, 0.7, 0.6]}}, "from_the_gas": {"about": "Of an ideal gas that is trapped at every collision, and then either leaves or takes this step, on 15 sites a nm².", "collisions_per_site_and_s_at_10_Pa": [6600.0, 6000.0, 5500.0], "log10_chance_per_collision": {"rev-vdW-DF2": [0.0, 0.0, -0.4], "r²SCAN+rVV10": [0.0, 0.0, -0.1], "optB88-vdW": [0.0, 0.0, -0.1], "RPBE": [-14.1, -12.8, -11.9], "range": [14.1, 12.8, 11.8], "range_without_RPBE": [0.0, 0.0, 0.3]}}}, "in_rev-vdW-DF2": {"apart": {"Al(C2H5)2(Cp)*": "Al to 2 Al and 1 Cu; C to 1 Al (×4)", "Al(C2H5)2*": "Al to 4 Al and 1 Cu; C to 1 Al", "(Cp)*": "C to 1 Al"}, "along_the_path": {"before": {"eV_against_the_top_on_the_structures_mesh": -0.25, "parting_Al1–C24_Å": 2.0, "bonded": "Al to 2 Al and 1 Cu; C to 1 Al (×4)"}, "top": {"eV_against_the_top_on_the_structures_mesh": 0.0, "parting_Al1–C24_Å": 2.24, "bonded": "Al to 2 Al; C to 1 Al (×3)"}, "after": {"eV_against_the_top_on_the_structures_mesh": -0.25, "parting_Al1–C24_Å": 4.12, "bonded": "Al to 3 Al; C to 1 Al (×3)"}}, "at_the_top": {"bonds_to_the_slab_Å": {"Al1–Al(s)": [2.76, 2.89], "C16–Al(s)": [2.01], "C18–Al(s)": [2.04], "C20–Al(s)": [2.16]}, "own_bonds_Å": {"Al1–C2": 2.02, "C2–C5": 1.53, "Al1–C9": 2.06, "C9–C12": 1.53, "C16–C18": 1.57, "C18–C20": 1.54, "C20–C22": 1.42, "Al1–C24": 2.24, "C16–C24": 1.53, "C22–C24": 1.4}, "bader_charge_e": -1.7, "bader_charges_e": {"Al1": 1.83, "C2": -0.62, "C5": 0.03, "C9": -0.71, "C12": 0.03, "C16": -0.59, "C18": -0.61, "C20": -0.46, "C22": -0.06, "C24": -0.41}, "work_function_eV": {"clean": 4.06, "with_it": 3.78}, "largest_move_of_a_slab_atom_Å": 0.61, "wavenumbers_cm-1": "70i 54 61 79 80 92 94 105 153 174 185 210 225 236 257 271 288 297 369 465 513 526 553 578 582 642 704 777 827 849 872 882 892 925 933 945 951 970 978 991 1036 1044 1053 1140 1148 1159 1195 1199 1215 1242 1326 1353 1354 1377 1394 1423 1429 1437 1443 1451 2817 2864 2868 2893 2896 2911 2930 2942 2949 2965 2972 2979 3015 3026 3092", "structure_Å": "Al1 0.00 0.00 2.18; C2 -0.31 -1.58 3.39; H3 0.34 -2.42 3.09; H4 0.08 -1.25 4.38; C5 -1.75 -2.07 3.56; H6 -1.82 -2.91 4.27; H7 -2.42 -1.28 3.93; H8 -2.17 -2.42 2.61; C9 -1.38 1.46 2.66; H10 -2.06 0.78 3.21; H11 -2.06 1.90 1.91; C12 -0.87 2.57 3.58; H13 -1.70 3.22 3.92; H14 -0.39 2.17 4.49; H15 -0.13 3.21 3.08; C16 2.78 1.83 2.08; H17 2.92 2.80 2.59; C18 4.14 1.08 1.84; H19 4.89 1.40 2.60; C20 3.74 -0.39 2.11; H21 4.53 -1.13 2.31; C22 2.61 -0.36 2.97; H23 2.29 -1.22 3.56; C24 1.94 0.86 2.91; H25 1.35 1.22 3.76; Al(s) -0.78 1.77 0.03; Al(s) -0.45 -1.60 -0.02; Al(s) 2.01 2.24 0.27; Al(s) 5.07 1.18 0.03; Al(s) 2.96 -1.17 0.26"}}, "notes": ["Whatever has over nine atoms other than H is in a wider cell than the rest. Each energy is taken against its own cell's clean slab.", "In RPBE the reactant lies above the free molecule at this structure, so that method's rates here mean little.", "No barrier was sought between the gas and its adsorbed state."], "doubts": ["Some of these results are doubtful; see the notes after them."], "notes_on_the_results": {"doubts": ["Al(C2H5)2(Cp)* has a ring that lies on the slab, and holds its Al by only one carbon, so it's well on the way to splitting."]}, "run_times": ["a search for a fragment's poses with the learned potential PET-MAD (135 atoms): 1,221 s on 16 vCPUs (Intel Xeon).", "a search for a step's saddles with the learned potential PET-MAD (135 atoms): 2,658 s on 16 vCPUs (Intel Xeon).", "rev-vdW-DF2 search for a saddle and its ends in our DFT code, with the learned potential PET-MAD choosing the steps, 3 runs (135 atoms): 295 to 8,917 s each on 16 vCPUs (AMD EPYC, Intel Xeon).", "rev-vdW-DF2 relaxation of a slab in our DFT code (110 atoms): 31 s on 16 vCPUs (AMD EPYC).", "rev-vdW-DF2 single point on a slab in our DFT code, with a search for lower electronic states, 3 runs (110 to 135 atoms): 26 to 858 s each on 16 vCPUs (AMD EPYC, Intel Xeon).", "r²SCAN+rVV10 single point on a slab in our DFT code, with a search for lower electronic states, 2 runs (110 to 135 atoms): 165 to 314 s each on 16 vCPUs (AMD EPYC).", "optB88-vdW single point on a slab in our DFT code, with a search for lower electronic states, 2 runs (110 to 135 atoms): 61 to 123 s each on 16 vCPUs (AMD EPYC, Intel Xeon).", "RPBE single point on a slab in our DFT code, with a search for lower electronic states, 2 runs (110 to 135 atoms): 47 to 68 s each on 16 vCPUs (AMD EPYC).", "searches for saddles and their ends with a learned potential, and not DFT (135 atoms): 27 s on one shared H100.", "rev-vdW-DF2 relaxation of a held top in our DFT code, with the learned potential PET-MAD choosing the steps (135 atoms): 142 s on 16 vCPUs (AMD EPYC).", "rev-vdW-DF2 force constants of an adsorbate by finite differences in our DFT code, 5 runs (135 atoms): 661 to 1,231 s each on 16 vCPUs (AMD EPYC, Intel Xeon)."]}